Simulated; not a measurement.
{"formula": "Sr2Pt3AuGa4", "space_group": "P-4m2", "property": "surface energy and work function", "of": {"face": "(1 0 0)", "terminations": ["SrPt2Ga2, with SrPtAuGa2 at 2.24 Å beneath it as cut", "SrPtAuGa2, with SrPt2Ga2 at 2.24 Å beneath it as cut"]}, "method": {"name": "r²SCAN on a slab", "program": "dft", "known_error": "In our r²SCAN tests, work functions were 0.2 eV too low on average and up to 0.7 (37 faces of 16 crystals), and five elements' mean surface energies within 21% of measurement; compounds' are untested."}, "notes": ["The surface stress is rough: in our test on one face of a metal, it went from 0.8 to 1.9 N/m with the mesh and the thickness.", "The cut breaks 13.3 Sr–Ga (3.38 to 3.40 Å), 11.1 Sr–Pt (3.37 to 3.41 Å), 6.6 Pt–Ga (2.57 to 2.58 Å), 4.4 Ga–Ga (3.17 Å), 4.4 Pt–Au (3.17 Å), 2.2 Au–Ga (2.58 Å) and 2.2 Sr–Au (3.37 Å) bonds per nm², for the two new faces together.", "The slab's two sides differ, so its energy and stress are their means, and any pair of numbers is in the order of the terminations.", "The slab is bare and stoichiometric. A learned potential (PET-OMat) chose its cut and starting positions, from which r²SCAN relaxed it, with its middle held. A reconstruction may have been missed, and no other thickness was tried.", "The values leave out spin–orbit coupling."], "values": {"mean_surface_energy_J_per_m2": 0.93, "work_function_eV": [3.71, 3.82], "mean_tensile_surface_stress_averaged_over_directions_N_per_m": 0.9, "outer_atoms_move_out_from_slab_middle_A": [{"Sr": -0.03, "Pt": {"least": -0.25, "greatest": -0.14}, "Ga": {"least": -0.07, "greatest": 0.25}}, {"Sr": -0.08, "Pt": -0.17, "Au": -0.04, "Ga": {"least": -0.09, "greatest": 0.09}}]}, "structure": {"cell": {"a": 4.476, "c": 10.086}, "sites": [["Sr", "2g", 0, 0.5, 0.2494], ["Pt", "1a", 0, 0, 0], ["Pt", "2g", 0, 0.5, 0.6243], ["Au", "1b", 0.5, 0.5, 0], ["Ga", "1c", 0.5, 0.5, 0.5], ["Ga", "1d", 0, 0, 0.5], ["Ga", "2g", 0, 0.5, 0.8729]], "relaxed_in": "r²SCAN", "starting_structure": "a calculated one from the Alexandria database", "slab": {"atoms": 30, "thickness_A": 13.4, "surface_cell": {"a": 4.48, "b": 10.09, "gamma": 90.0}}}, "ground_state": {"method": "r²SCAN", "program": "dft", "energy_above_hull_meV_per_atom": 8, "magnetic_order": "none"}, "run_times": {"this_property": ["The learned potential PET-OMat, first guess at the structure, which DFT may not use (10 atoms): 8 s on 4 vCPUs (AMD EPYC).", "The learned potential PET-OMat, screening and relaxations of candidate slabs, 3 runs (at most 112 atoms): from 24 s (1 face) to 3.8 min (13 faces) on 16 vCPUs, summing to 5.2 min.", "r²SCAN relaxation in a fixed cell, 4 runs (cell with vacuum): from 43 s (20 atoms, 81 k-points, 4 steps) to 3.3 min (40 atoms, 24 k-points, 5 steps) on 16 vCPUs (Intel Xeon), summing to 6.5 min.", "r²SCAN single point, 8 runs: from 19 s (10 atoms, 1,183 k-points) to 99 s (40 atoms, 45 k-points, cell with vacuum) on 16 vCPUs (Intel Xeon), summing to 8.1 min.", "Together these used 5.3 vCPU-hours.", "These runs were for 4 cuts of its faces together."]}}